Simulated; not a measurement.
{"formula": "Ca3In2As4", "space_group": "Pnnm", "property": "vacancy", "of": {"defect": "In vacancy", "charge": 0}, "method": {"name": "r²SCAN+rVV10 supercell, relaxed in a fixed cell", "program": "dft", "known_error": "In 25 pure metals the vacancy's energy was 0.3 eV from the measured one on average and up to 1.1 eV off, and five vacancies other than O's in compounds with a gap were 0.2 to 1.1 eV too low; no alloy or metallic compound was checked, and of magnetic compounds only two oxides, whose O vacancies were 0.3 and 0.9 eV too high."}, "notes": ["It is in a supercell of 72 atoms that repeats every 10.9 Å.", "In the compound the chemical potential of In is at most its element's, and wherever it is lower, the vacancy costs less by as much.", "This functional tends to spread holes that may really be localised, with a distortion and a deep level, and no starting structure was made to localise a single one.", "Only the neutral defect was calculated, though in a crystal with a gap a charged one may cost less."], "caution": "Some of these results are doubtful; see the notes after them.", "structure": {"cell": {"a": 6.606, "b": 16.095, "c": 4.314}, "sites": [["Ca", "2a", 0, 0, 0], ["Ca", "4g", 0.2779, 0.1954, 0], ["In", "4g", 0.14, 0.4117, 0], ["As", "4g", 0.2289, 0.827, 0], ["As", "4g", 0.2576, 0.5708, 0]], "relaxed_in": "r²SCAN+rVV10", "starting_structure": "a calculated one from the Materials Project"}, "values": {"formation_energy_with_its_atom_put_in_its_element_eV": 2.79, "the_same_with_no_atom_moved_eV": 3.35, "element_as": "fcc In (space group Fm-3m)", "change_of_net_moment_muB": null}, "ground_state": {"method": "r²SCAN+rVV10", "program": "dft", "energy_above_hull_meV_per_atom": 0, "magnetic_order": "none"}, "notes_on_the_results": {"notes": ["In the unrelaxed cell, electrons or holes crowd the bands, for which our own rough estimate has taken 0.33 eV off. Without such corrections, relaxing gains 0.74 eV.", "Relaxing moves the nearest atoms: 4 As by between 0.67 Å inwards and 0.13 Å outwards. The only distance that shortens by 0.4 Å or more, to under 3.6 Å, is As–As, from 4.10 to 2.61 Å.", "It has no moment in this cell, where both spins share an odd number of electrons equally, though a lone vacancy would have at least one unpaired. The crystal's gap in r²SCAN+rVV10 is 0.66 eV, and the vacancy leaves 1.0 holes in the valence band or near it. Electrons or holes crowd the band of so small a cell, and an estimate of that, 0.19 eV, has been taken off the energy. Even so, the vacancy's energy can lie 0.5 eV from a lone one's.", "A learned potential (PET-OMat) gave DFT its first guess. It also pushed the atoms around this vacancy to look for other minima, and the lowest that it reached in that way led DFT to the form that counts. Such a search can miss a still lower one. Seven further starting structures for DFT had a new bond between two of the vacancy's anions, or one anion moved into the empty site. Those gave no clearly lower form. Also relaxed: the same site from its first guess, 0.07 eV higher (its largest move is Ca's 0.23 Å); the same site from a starting structure with an anion in the empty site, 0.20 eV higher (its largest move is As's 2.82 Å, its shortest new contact is As–As at 2.48 Å and its highest filled level lies about 0.5 eV above the valence band); the same site from a starting structure with an anion in the empty site, 0.50 eV higher (its largest move is As's 2.57 Å, its shortest new contact is As–As at 2.55 Å and its highest filled level lies about 0.4 eV above the valence band); the same site from a starting structure with bonded anions, 0.57 eV higher; the same site from a starting structure with an anion in the empty site, 0.67 eV higher.", "The remaining notes are on the crystal's structure and ground state.", "Learned potentials relaxed some other structures of this formula and put them higher, and DFT didn't calculate them, so one may still be lower.", "At its size, the gap in r²SCAN+rVV10 is typically 20 to 40% too narrow, by our tests, and can be under half the real one."]}, "run_times": {"this_property": ["The learned potential PET-OMat, relaxations of a supercell with a vacancy (71 atoms, 1 defect position): 39 s on 16 vCPUs (AMD EPYC).", "r²SCAN+rVV10 relaxation in a fixed cell, 12 runs (8 k-points): from 30 s (71 atoms, 4 steps) to 7.3 min (71 atoms, spin-polarised, 6 steps) on 16 vCPUs, summing to 31 min.", "r²SCAN+rVV10 single point, 23 runs: from 25 s (18 atoms, 128 k-points) to 3.5 min (71 atoms, 8 k-points, spin-polarised) on 16 vCPUs, summing to 40 min.", "r²SCAN+rVV10 single point (18 atoms, 32 k-points): 19 s on 4 vCPUs (Intel Xeon).", "Together these used 19 vCPU-hours.", "Its runs, timed or not, include those on the perfect crystal, but not any shared ones behind its element's energy."]}}